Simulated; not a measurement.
{"formula": "Ba2CaTe3", "space_group": "P-3m1", "property": "Bader charges", "method": {"name": "r²SCAN+rVV10, with Bader's analysis of the density", "program": "our DFT code", "known_error": "In our tests on over 100 crystals, our DFT code's and VASP's mean charges of an element differed by 0.01 e in the median, and by about 0.3 e at most, in perchlorates, where our DFT code's match a calculation with all the electrons."}, "notes": ["A Bader charge is not an oxidation state: in a salt it's usually smaller, and in an alloy it also counts how the atoms share the space.", "Our own script averages the atoms' charges, and gives any maximum of the density on a bond between two like atoms of a non-metal or metalloid to those atoms.", "The values leave out spin–orbit coupling.", "The remaining notes are on the crystal's structure and ground state.", "The gap in r²SCAN+rVV10 is typically 20 to 30% too narrow, by our tests.", "With spin–orbit coupling a gap in r²SCAN+rVV10 is usually too narrow, so it needn't be nearer the real one than the gap without."], "values": {"mean_charges_e": {"Ba": 1.4, "Ca": 1.5, "Te": -1.43}, "mean_basin_volumes_Å3": {"Ba": 29.1, "Ca": 15.6, "Te": 53.8}}, "structure": {"cell": {"a": 4.797, "c": 11.804}, "sites": [["Ba", "2d", "1/3", "2/3", 0.3227], ["Ca", "1a", 0, 0, 0], ["Te", "1b", 0, 0, 0.5], ["Te", "2d", "1/3", "2/3", 0.8551]], "relaxed_in": "r²SCAN+rVV10", "starting_structure": "a calculated one from the Open Quantum Materials Database"}, "ground_state": {"method": "r²SCAN+rVV10", "program": "our DFT code", "energy_above_hull_meV_per_atom": 24, "magnetic_order": "none"}, "run_times": {"this_property": ["Our DFT code, r²SCAN+rVV10 single point with Bader charges (6 atoms, 243 k-points): 15 s on 4 vCPUs (AMD EPYC)."]}}